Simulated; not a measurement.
{"formula": "Cu2ZnSnS4", "space_group": "I-4", "property": "relaxed structure and ground state", "method": {"name": "OFR2", "program": "VASP 6.6.1", "in_general": "The crystal is relaxed with density functional theory in VASP, a plane-wave PAW code, using OFR2, a meta-GGA functional that takes the density's Laplacian in place of the orbitals' kinetic energy, with spin. DFT starts from a learned potential's guess (PET-MAD or PET-OMat) where that lies near the starting structure, and from the starting structure too where the guess goes far. A few collinear magnetic orders are tried wherever a moment survives, and the relaxation keeps the starting symmetry unless such an order lowers it. All this is at 0 K, for perfectly ordered crystals, without zero-point energy, spin–orbit coupling, a Hubbard U or long-range dispersion forces. VASP gives the energies, forces and stresses, and our own optimiser moves the atoms and the cell, with the stress corrected for the finite cutoff. In our tests 14 of 17 magnets with up to four atoms gave a result, for 4 to 38 core-hours each, and most larger ones hadn't after three hours on 16 CPUs. Its stress missed its energy's slope by enough to move the volumes of elemental H, Mn and Fe by 4 to 5%, and its forces on Zr were noisy by up to 0.08 eV/Å. Two elements that it doesn't take here converged in it to energies that seem too low by over 0.1 eV per atom, and a compound could do the same.", "caveats": ["In our tests this functional took one or more elements, which it isn't run on, to energies that seem too low by over 0.1 eV per atom. A compound could do the same."]}, "values": {"volume_Å3_per_atom": 19.55, "density_g_per_cm3": 4.67, "formation_energy_eV_per_atom": -0.508, "band_gap_eV": 0.24, "least_direct_gap_eV": 0.24, "magnetic_order": "none"}, "structure": {"cell": {"a": 5.387, "c": 10.778}, "sites": [["Cu", "2a", 0, 0, 0], ["Cu", "2c", 0, 0.5, 0.25], ["Zn", "2b", 0, 0, 0.5], ["Sn", "2d", 0, 0.5, 0.75], ["S", "8g", 0.2409, 0.2665, 0.3797]], "relaxed_in": "OFR2", "starting_structure": "a measured one from the Crystallography Open Database", "before_relaxation": {"space_group": "I-4", "cell": {"a": 5.434, "c": 10.85}, "sites": [["Cu", "2a", 0, 0, 0], ["Cu", "2c", 0, 0.5, 0.25], ["Zn", "2b", 0, 0, 0.5], ["Sn", "2d", 0, 0.5, 0.75], ["S", "8g", 0.2434, 0.2562, 0.3782]]}}, "measured": ["Measured at 293 K: a = 5.434 Å and c = 10.850 Å (Choubrac et al., Inorganic Chemistry, 2012; COD 4328658). The relaxed volume is 2.4% smaller. In the measured cell, the relaxed fractional coordinates put every atom within 0.06 Å of its measured place."], "notes_on_the_results": {"notes": ["Relaxed Cu₂ZnSnS₄: space group I-4, 8 atoms in the primitive cell, 19.55 Å³ per atom, 4.67 g/cm³", "Neighbours: Cu1 has 4 S at 2.28 Å [CuS₄ tetrahedron]. Cu2 has 4 S at 2.28 Å [CuS₄ tetrahedron, angles 105 to 112°]. Zn has 4 S at 2.33 Å [ZnS₄ tetrahedron]. Sn has 4 S at 2.44 Å [SnS₄ tetrahedron]. S has 2 Cu at 2.28 Å, 1 Zn at 2.33 Å and 1 Sn at 2.44 Å. The shortest Cu–Zn distance is 3.81 Å, Cu–Sn 3.81 Å, Cu–Cu 3.81 Å and Zn–Sn 3.81 Å.", "Formation energy: −0.508 eV per atom, from fcc Cu (space group Fm-3m), hcp Zn (space group P6_3/mmc), grey Sn (space group Fd-3m) and orthorhombic S₈ (space group Fddd).", "Magnetism: no moments survive from a start with parallel spins.", "Band gap (OFR2): 0.24 eV, direct, at Γ."]}, "run_times": {"this_calculation": ["VASP, OFR2 single point, 2 runs (8 atoms): 92 s (32 k-points, spin-polarised, light settings) and 2.0 min (128 k-points) on 4 vCPUs.", "The learned potential PET-OMat, finite-difference Hessian to precondition DFT's relaxation (8 atoms): 9 s on 4 vCPUs (Intel Xeon).", "VASP, OFR2 relaxation (8 atoms, 75 k-points, 3 steps): 2.0 min on 16 vCPUs (AMD EPYC).", "VASP, OFR2 single point with band energies (8 atoms, 128 k-points, bands at 132 k-points): 2.7 min on 16 vCPUs (AMD EPYC).", "Together these used 91 vCPU-minutes."]}}